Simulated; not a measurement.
{"material": "amorphous Si₉₁O₉ at 2.122 g/cm³", "nominal_atomic_percent": {"O": 9.0, "Si": 91.0}, "how_its_cells_were_made": "Learned potentials (NEPs) cooled 6 melts of about 100 atoms (starting temperature 2300 to 2700 K) at 4.1 to 19 K/ps, at the stated density. Of several coolings of each, the amorphous one of lowest energy was annealed by the learned potential PET-MAD. The amorphous ones were 4 from NEP89 and 2 from the NEP fitted to PBEsol. VASP, in r²SCAN+rVV10 without spin, then relaxed each glass's atoms at 0 K. Springs hindered gas molecules from forming while it was hot. The density is an input. So fast a quench leaves far more dangling bonds than a real film has, and the composition may really crystallise or unmix.", "cell": "Number 5 of 6. One cell's values scatter about the glass's.", "atoms_in_the_cell": {"O": 9, "Si": 91}, "structure": {"method": "A learned potential's quench, last relaxed in r²SCAN+rVV10 by our DFT code.", "cubic_cell_side_angstrom": 12.831, "positions_angstrom": {"O": [[8.55, 4.74, 3.53], [11.56, 8.58, 2.32], [3.67, 9.53, 4.91], [0.06, 5.95, 4.78], [9.18, 9.77, 3.02], [9.51, 7.23, 3.32], [10.99, 9.04, 4.75], [11.05, 5.16, 3.05], [1.27, 8.42, 5.04]], "Si": [[7.07, 10.76, 6.27], [6.35, 9.81, 0.83], [7.53, 11.77, 9.95], [7.62, 2.01, 5.23], [4.09, 4.42, 7.05], [8.44, 7.12, 7.97], [11.02, 9.38, 6.37], [5.2, 5.34, 5.18], [1.08, 7.41, 0.02], [5.23, 5.35, 8.84], [0.79, 0.07, 10.7], [8.96, 5.57, 0.28], [2.88, 10.1, 12.54], [4.77, 3.99, 3.14], [6.81, 5.61, 7.04], [4.22, 9.05, 1.5], [2.14, 5.21, 10.1], [0.23, 2.79, 3.77], [5.58, 12.21, 0.73], [1.13, 10.86, 1.1], [11.15, 10.17, 10.21], [1.94, 3.11, 9.2], [12.74, 8.53, 9.62], [8.78, 9.31, 7.1], [9.4, 1.95, 1.53], [8.12, 3.65, 6.95], [4.87, 0.76, 7.16], [4.89, 6.7, 12.0], [7.21, 1.15, 0.69], [0.42, 0.07, 0.19], [0.17, 2.31, 10.54], [12.28, 7.67, 7.44], [3.6, 8.22, 7.61], [12.46, 3.57, 12.52], [10.04, 3.47, 12.61], [10.65, 6.09, 8.11], [2.43, 11.72, 2.85], [3.09, 0.1, 10.16], [9.8, 7.38, 11.8], [6.31, 8.6, 11.55], [2.34, 1.65, 0.33], [1.24, 12.67, 4.6], [0.35, 5.57, 11.6], [2.1, 1.97, 4.99], [7.09, 0.61, 8.3], [1.51, 11.42, 6.55], [3.75, 0.49, 1.8], [5.84, 3.72, 10.49], [9.54, 11.59, 0.56], [11.14, 1.6, 9.3], [6.4, 3.35, 1.47], [8.17, 7.98, 10.24], [10.62, 9.61, 12.42], [1.96, 8.5, 10.97], [3.06, 2.4, 7.15], [11.81, 4.73, 4.46], [8.16, 3.16, 3.14], [8.99, 10.0, 9.34], [5.66, 10.37, 10.17], [2.96, 4.89, 1.99], [7.62, 2.72, 9.2], [12.42, 9.04, 0.99], [3.61, 7.0, 9.79], [10.84, 0.37, 6.01], [2.36, 9.35, 5.9], [3.44, 11.93, 7.95], [10.48, 4.21, 6.59], [0.96, 6.94, 5.73], [4.35, 11.65, 11.6], [4.14, 10.3, 3.53], [3.27, 6.39, 6.16], [11.16, 0.29, 1.55], [5.66, 0.72, 4.91], [1.18, 3.34, 1.56], [3.23, 6.94, 0.96], [8.44, 0.21, 11.73], [11.94, 0.62, 3.85], [6.29, 11.32, 4.06], [10.31, 8.66, 3.35], [8.44, 0.06, 6.39], [11.51, 6.62, 10.34], [11.87, 12.17, 9.32], [5.07, 10.14, 7.86], [11.71, 2.26, 7.13], [12.05, 11.45, 7.06], [4.05, 1.86, 3.69], [9.36, 2.15, 10.7], [3.53, 2.4, 10.92], [9.55, 5.73, 2.68], [6.57, 4.95, 12.51], [8.02, 10.67, 2.28]]}}, "density": {"method": "It's an input.", "g_per_cm3": 2.12}, "pressure": {"method": "The static pressure at that density, in r²SCAN+rVV10 by our DFT code.", "known_error": "It was within 1.5 GPa of VASP's in 19 films. It depends on the quench, and isn't a prediction of a deposited film's stress.", "gpa": -3.4}, "thermal_conductivity": {"method": "Calculated by the harmonic theory of Allen and Feldman, in r²SCAN+rVV10 without spin, by our plane-wave PAW DFT code. That relaxed the cell's atoms again at its volume, to 0.003 eV/Å, and found its force constants by perturbation theory, at 500 eV and the k-point (¼, ¼, ¼). They were interpolated to 4×4×4 wavevectors. The long-ranged forces of the Born charges are left out in this cell, where the filled and empty levels at that k-point, which may be a defect's, lie within 0.5 eV, and the levels there are smeared by 0.05 eV. A mode's diffusivity sums its couplings to the others by the heat flux, and we gave that sum's delta function a Gaussian's standard deviation of 1.1 meV, which is four spacings of the lower half of the modes. The modes have Bose–Einstein statistics, and the structure is frozen at every temperature. Anharmonicity, the long free paths of sound waves, any electrons' heat and a film's interfaces are left out.", "known_error": "It failed its check, and can read far too low. For 17 films of silicon nitride, silicon and carbon at room temperature, it gave a median 0.7 of the measured value, and 0.4 to 1.0 for eight in ten. It told them apart no better than one constant does. Hydrogenated silicon came out at a third of the measured value, and a bulk diamond-like carbon at under a tenth. Three carbon films read 0.8 to 1.5 at room temperature, and 0.4 to 0.9 at 100 K.", "cautions": ["Some of these results are doubtful; see the notes after them."], "at_300_k_w_per_m_k": 0.681, "along_x_y_and_z_at_300_k_w_per_m_k": [0.697, 0.65, 0.696], "by_temperature_w_per_m_k": {"100 K": 0.42, "150 K": 0.546, "200 K": 0.616, "250 K": 0.656, "300 K": 0.681, "400 K": 0.708, "500 K": 0.721, "600 K": 0.729}, "notes_on_the_results": {"cautions": ["In this cell, halving or doubling the Gaussian changes the value at 100 K by 14%."]}}, "run_times": ["r²SCAN+rVV10 relaxation, perturbation theory and Allen–Feldman sums in our DFT code (100 atoms): 1,535 s on 16 vCPUs (AMD EPYC)."]}